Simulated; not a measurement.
{"formula": "Fe3Ge", "space_group": "I4/mmm", "property": "magnetic ground state among collinear orders", "method": {"name": "r²SCAN", "program": "dft", "known_error": "On metals of V to Ni other than oxides and halides in our tests, it told rightly whether a magnet has a net moment or is an antiferromagnet in 82 of 96, made strong magnets' net moments 14% too large on average, and gave moments to 13 of 22 that have no magnetic order. Its competing phases and elements may have used any of our builds. Put on one zero, their energies agreed within 0.13 meV per atom in nine of ten, but about one magnetic run in fifty ended in another state."}, "notes": ["The moments are spins alone, and a site's is that within a sphere whose radius is about 0.4 of its atom's shortest bond.", "A label such as Fe1 counts that element's sites, in the structure's order.", "Moments that are too large can reverse the polarisation's sign, as they do in iron.", "r²SCAN puts the magnetic metals Cr, Fe and Co too low in energy beside many of their compounds, so one that has been made can seem unstable, most of all where that element is among its competing phases.", "In our tests r²SCAN made most magnetic metals' net moments too large, a few by over half. A weak moment can be several times too large, and even a large one may not be real."], "caution": "Some of these results are doubtful; see the notes after them.", "structure": {"cell": {"a": 3.79, "c": 6.791}, "sites": [["Fe", "2a", 0, 0, 0], ["Fe", "4d", 0, 0.5, 0.25], ["Ge", "2b", 0, 0, 0.5]], "relaxed_in": "r²SCAN", "starting_structure": "a calculated one from the Open Quantum Materials Database"}, "values": {"magnetic_order": "ferromagnetic", "kind_of_order_is_decided_in_this_method": true, "net_moment_μB_per_formula_unit": 7.69, "magnetisation_T": 1.84, "site_moments_μB": {"Fe1": 2.7, "Fe2": 2.67, "Ge": -0.08}, "spin_polarisation_at_fermi_level_percent": -37, "list_of_orders": [{"order": "parallel spins", "energy_meV_per_magnetic_atom": 0}, {"order": "spins opposed in 1/4 of the Fe1–Fe2 pairs at 2.55 Å, half of the Fe2–Fe2 pairs at 2.67 Å and none at 3.41 Å", "energy_meV_per_magnetic_atom": 99}, {"order": "spins opposed in 1/4 of the Fe1–Fe2 pairs at 2.55 Å, half of the Fe2–Fe2 pairs at 2.67 Å and half at 3.41 Å", "energy_meV_per_magnetic_atom": 123}, {"order": "spins opposed in all of the Fe1–Fe2 pairs at 2.55 Å, none of the Fe2–Fe2 pairs at 2.67 Å and none at 3.41 Å", "energy_meV_per_magnetic_atom": 350}]}, "measured": ["Measured on Fe3Ge (P63/mmc): net moment 1.64 μB/atom (give or take 0.09, at 5 K, by vibrating-sample magnetometry, on a polycrystal).", "Measured on Fe3Ge (Ni3Sn type, P63/mmc): saturation moment per atom 1.43 μB.", "Measured on Fe3Ge (ε (hexagonal), P63/mmc): saturation moment per atom 1.65 μB.", "Measured on Fe3Ge (Ni3Sn type (D019), P63/mmc): saturation moment per atom 1.65 μB (extrapolated to 0 K)."], "ground_state": {"method": "r²SCAN", "program": "dft", "energy_above_hull_meV_per_atom": 48}, "notes_on_the_results": {"notes": ["By their coarse meshes of k-points, the list's energies can be several meV off.", "The polarisation is averaged over about 0.1 eV, and is negative since it favours the minority spin.", "The crystal lies 48 meV per atom above another structure of this formula, one from the Materials Project in space group Pm-3m.", "This is the lowest state found from 11 collinear starts. The list's distances and energies, per Fe, are from rougher runs with fewer k-points, on the structure relaxed from parallel spins. One opposed order ends in a cell of another shape, which differs from this one by a strain of up to 8%, and lies 67 meV per Fe above this state. That isn't a coupling of the spins. An order that turns over less often, as with two layers up and two down, or unevenly, as with one spin in four, lies closer to parallel spins, at +67 meV per Fe with the full k-points, but isn't counted as the best other state. The list leaves out further states, from +146 up."]}}